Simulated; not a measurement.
{"formula": "Y2Mg2In", "space_group": "R-3m", "property": "relaxed structure and formation energy", "method": {"name": "r²SCAN", "program": "dft", "known_error": "On alloys and other crystals with few anions or none in our tests, it missed measured formation enthalpies by 0.05 eV per atom and volumes by 1.5% on average. Its competing phases and elements may have used any of our builds. Put on one zero, their energies agreed within 0.13 meV per atom in nine of ten, but about one magnetic run in fifty ended in another state."}, "notes": ["A learned potential took the relaxation's first steps, and DFT finished it. No distortion of lower symmetry was looked for, except any that an order of spins or orbitals brings, so the crystal may be unstable against one.", "The hull is built from a list of measured and predicted phases of these elements, in the same method. Most of those were relaxed by a learned potential and then loosely by DFT, which in a few left the potential's cell as it was.", "In our tests the cohesive energies of 22 transition metals missed by 0.4 eV per atom on average, and a compound carries its elements' errors in proportion.", "The states at the Fermi level are averaged over about 0.1 eV.", "The formation energy is relative to hcp Y (ferromagnetic in r²SCAN, unlike the real metal; the moments lower that metal by about 40 meV per Y atom), hcp Mg and tetragonal In.", "Our list of phases has no other structure of this formula, so none was compared."], "values": {"formation_energy_eV_per_atom": -0.273, "energy_above_hull_meV_per_atom": 87, "cohesive_energy_eV_per_atom": 3.08, "band_gap_eV": 0.0, "states_at_fermi_level_per_eV_per_atom": 0.93, "unenhanced_sommerfeld_coefficient_mJ_per_K2_per_mol_of_atoms": 2.19, "density_g_per_cm3": 4.22, "volume_Å3_per_atom": 26.85, "magnetic_order": "none", "dimensions_of_bonding": 3, "is_polar": false, "nearest_neighbours_Å": {"Mg–Mg": 3.03, "Y–In": 3.18}, "neighbours": {"Y": "3 In at 3.18 Å, 7 Mg (3 at 3.35, 3 at 3.63 and 1 at 3.74 Å) and 4 Y (1 at 3.60 and 3 at 3.71 Å)", "Mg": "3 Mg at 3.03 Å, 1 In at 3.18 Å and 7 Y (3 at 3.35, 3 at 3.63 and 1 at 3.74 Å)", "In": "6 Y at 3.18 Å and 2 Mg at 3.18 Å"}, "lowest_mixture_of_other_formulas": [{"formula": "YMgIn", "space_group": "P-62m", "share_of_atoms": 0.45, "formation_energy_eV_per_atom": -0.524, "structure_is_from": "the Materials Project"}, {"formula": "Y4Mg3In", "space_group": "R-3m", "share_of_atoms": 0.4, "formation_energy_eV_per_atom": -0.269, "structure_is_from": "Alexandria"}, {"formula": "YMg2", "space_group": "P6_3/mmc", "share_of_atoms": 0.15, "formation_energy_eV_per_atom": -0.108, "structure_is_from": "the Materials Project"}], "energy_above_that_mixture_meV_per_atom": 87}, "structure": {"cell": {"a": 5.163, "c": 17.443}, "sites": [["Y", "6c", 0, 0, 0.3967], ["Mg", "6c", 0, 0, 0.1825], ["In", "3a", 0, 0, 0]], "relaxed_in": "r²SCAN", "before_relaxation": {"source": "a calculated one from the Alexandria database", "space_group": "R-3m", "cell": {"a": 5.18, "c": 17.328}, "sites": [["Y", "6c", 0, 0, 0.397], ["Mg", "6c", 0, 0, 0.1842], ["In", "3a", 0, 0, 0]]}}, "notes_on_the_results": {"notes": ["No lower state came from starting with parallel or opposed spins."]}, "run_times": {"relaxation_and_ground_state": ["The learned potential PET-MAD, first guess at the structure, which DFT may not use (5 atoms): 15 s on 4 vCPUs (AMD EPYC).", "r²SCAN single point, 9 runs (5 atoms): from 6 s (8×8×8 k-mesh, light settings) to 18 s (432 k-points, spin-polarised, light settings) on 4 vCPUs (Intel Xeon), summing to 1.9 min.", "r²SCAN single point, 8 runs (10 atoms, spin-polarised, light settings): from 5 s (256 k-points) to 13 s (216 k-points) on 16 vCPUs (AMD EPYC), summing to 75 s.", "r²SCAN relaxation (5 atoms, 320 k-points, 5 steps): 19 s on 4 vCPUs (Intel Xeon).", "r²SCAN single point with band energies (5 atoms, 432 k-points, bands at 209 k-points): 13 s on 4 vCPUs (Intel Xeon).", "Together these used 31 vCPU-minutes."]}}